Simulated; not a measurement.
{"formula": "Hf2ZrPd4P4", "space_group": "Pm", "property": "Bader charges", "method": {"name": "r²SCAN, with Bader's analysis of the density", "program": "our DFT code", "known_error": "In our tests on over 100 crystals, our DFT code's and VASP's mean charges of an element differed by 0.01 e in the median, and by about 0.3 e at most, in perchlorates, where our DFT code's match a calculation with all the electrons."}, "notes": ["Sites are numbered by element in the order of the structure's list, and are given only where an element's atoms differ by 0.05 e or more.", "A Bader charge is not an oxidation state: in a salt it's usually smaller, and in an alloy it also counts how the atoms share the space.", "Our own script averages the atoms' charges, and gives any maximum of the density on a bond between two like atoms of a non-metal or metalloid to those atoms.", "Electrons between the atoms, as in an electride, count as an atom's unless the density has a maximum there.", "The values leave out spin–orbit coupling."], "values": {"mean_charges_e": {"Hf": 1.82, "Zr": 1.7, "Pd": -0.39, "P": -0.95}, "charges_of_unlike_sites_e": {"Pd1": -0.33, "Pd2": -0.34, "Pd3": -0.47, "Pd4": -0.41, "P1": -0.75, "P2": -0.89, "P3": -1.13, "P4": -1.02}, "mean_basin_volumes_Å3": {"Hf": 13.1, "Zr": 13.0, "Pd": 17.3, "P": 18.7}}, "structure": {"cell": {"a": 6.494, "b": 3.787, "c": 7.46, "beta": 90.57}, "sites": [["Hf", "1a", 0, 0, 0], ["Hf", "1b", 0.4306, 0.5, 0.4841], ["Zr", "1a", 0.5025, 0, 0.8542], ["Pd", "1a", 0.1117, 0, 0.6059], ["Pd", "1a", 0.6121, 0, 0.2342], ["Pd", "1b", 0.3221, 0.5, 0.1126], ["Pd", "1b", 0.8197, 0.5, 0.7255], ["P", "1a", 0.2008, 0, 0.2967], ["P", "1a", 0.709, 0, 0.5457], ["P", "1b", 0.2115, 0.5, 0.7973], ["P", "1b", 0.7256, 0.5, 0.0451]], "relaxed_in": "r²SCAN", "starting_structure": "a calculated one from the Open Quantum Materials Database"}, "ground_state": {"method": "r²SCAN", "program": "our DFT code", "energy_above_hull_meV_per_atom": 12, "magnetic_order": "none"}, "run_times": {"this_property": ["Our DFT code, r²SCAN single point with Bader charges (11 atoms, 480 k-points): 26 s on 16 vCPUs (AMD EPYC)."]}}